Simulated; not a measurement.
{"formula": "Sn8Bi", "space_group": "I4/mmm", "property": "relaxed structure and formation energy", "method": {"name": "r²SCAN", "program": "dft", "known_error": "On alloys and other crystals with few anions or none in our tests, it missed measured formation enthalpies by 0.05 eV per atom and volumes by 1.5% on average. Its competing phases and elements may have used any of our builds. Put on one zero, their energies agreed within 0.13 meV per atom in nine of ten, but about one magnetic run in fifty ended in another state."}, "notes": ["A learned potential took the relaxation's first steps, and DFT finished it. No distortion of lower symmetry was looked for, except any that an order of spins or orbitals brings, so the crystal may be unstable against one.", "The values with spin–orbit coupling rest on a further run, with no atom moved. All the others leave it out.", "The hull is built from a list of measured and predicted phases of these elements, in the same method. Most of those were relaxed by a learned potential and then loosely by DFT, which in a few left the potential's cell as it was.", "Without spin–orbit coupling, which lowers free atoms of Tl, Pb, Bi and Po, the cohesive energy is too high.", "The states at the Fermi level are averaged over about 0.1 eV.", "A label such as Sn1 counts that element's sites, in the structure's order.", "The formation energy is relative to grey Sn and rhombohedral Bi.", "Our list of phases has no other structure of this formula, so none was compared.", "r²SCAN puts grey tin, the reference for Sn, about 0.1 eV per atom too far below white tin, the metal (against the real difference in Mehl et al., arXiv:2010.07168). So a metal's formation energy can be about 0.1 eV too high for each Sn atom, as our fit to measured intermetallics also finds, with a wide scatter. That changes its energy above the hull only where elemental Sn is a competing phase."], "values": {"formation_energy_eV_per_atom": 0.233, "energy_above_hull_meV_per_atom": 233, "cohesive_energy_eV_per_atom": 2.92, "band_gap_eV": 0.0, "states_at_fermi_level_per_eV_per_atom": 0.5, "unenhanced_sommerfeld_coefficient_mJ_per_K2_per_mol_of_atoms": 1.17, "density_g_per_cm3": 7.71, "volume_Å3_per_atom": 27.74, "magnetic_order": "none", "formation_energy_with_spin_orbit_eV_per_atom": 0.239, "band_gap_with_spin_orbit_eV": 0.0, "states_at_fermi_level_with_spin_orbit_per_eV_per_atom": 0.52, "dimensions_of_bonding": 3, "is_polar": false, "nearest_neighbours_Å": {"Sn–Sn": 3.25, "Bi–Bi": 3.34}, "neighbours": {"Sn1": "8 Sn (2 at 3.25, 4 at 3.33 and 2 at 3.34 Å) and 2 Bi at 3.37 Å", "Sn2": "10 Sn (8 at 3.33 and 2 at 3.34 Å)", "Bi": "2 Bi at 3.34 Å and 8 Sn at 3.37 Å"}, "lowest_mixture_of_other_formulas": [{"formula": "Sn", "share_of_atoms": 0.889}, {"formula": "Bi", "share_of_atoms": 0.111}], "energy_above_that_mixture_meV_per_atom": 233}, "structure": {"cell": {"a": 12.221, "c": 3.343}, "sites": [["Sn", "8h", 0.3306, 0.3306, 0], ["Sn", "8i", 0.3336, 0, 0], ["Bi", "2a", 0, 0, 0]], "relaxed_in": "r²SCAN", "before_relaxation": {"source": "a calculated one from the Alexandria database", "space_group": "I4/mmm", "cell": {"a": 12.221, "c": 3.378}, "sites": [["Sn", "8h", 0.3299, 0.3299, 0], ["Sn", "8i", 0.3345, 0, 0], ["Bi", "2a", 0, 0, 0]]}}, "notes_on_the_results": {"notes": ["No moments survive from a start with parallel spins."]}, "run_times": {"relaxation_and_ground_state": ["The learned potential PET-MAD, first guess at the structure, which DFT may not use (9 atoms): 17 s on 4 vCPUs (AMD EPYC).", "r²SCAN single point, 3 runs (9 atoms): from 7 s (135 k-points, light settings) to 16 s (40 k-points, spin-polarised) on 4 vCPUs (AMD EPYC), summing to 38 s.", "r²SCAN relaxation (9 atoms, 135 k-points, 9 steps): 36 s on 4 vCPUs (AMD EPYC).", "r²SCAN relaxation (9 atoms, 375 k-points, 6 steps): 15 s on 16 vCPUs (AMD EPYC).", "r²SCAN single point with band energies (9 atoms, 192 k-points, bands at 130 k-points): 12 s on 16 vCPUs (AMD EPYC).", "r²SCAN single point with density of states (9 atoms, 81 k-points, 648-point k-mesh for the density of states): 20 s on 4 vCPUs (AMD EPYC).", "r²SCAN+SOC single point with density of states (9 atoms, 81 k-points, 648-point k-mesh for the density of states): 15 s on 16 vCPUs (AMD EPYC).", "Together these used 19 vCPU-minutes."]}}